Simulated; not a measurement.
{"formula": "Ba3SrZn2W2O12", "space_group": "R3m", "property": "point defect", "of": {"defect": "O vacancy", "site": ["O", "9b", 0.1745, 0.8255, 0.0816]}, "method": {"name": "r²SCAN supercell at one k-point, searched from several starting structures in PBEsol, corrected for its size, and set against HSE06's band edges", "program": "VASP 6.6.1, with our DFT code for the band edges and the permittivity, and pydefect 0.10.1 for the correction", "known_error": "Seven anion vacancies' levels were 0.6 eV from measured ones on average; formation energies were 0.5 eV off for Schottky and Frenkel pairs, nearly all in halides, and a like calculation of neutral oxygen vacancies was 0.8 eV off."}, "notes": ["In such a compound of W, HSE06's gap may be too wide as well as too narrow, and the levels' depths err with it. The edges' error also passes into the formation energies of charged states, and of those with a shallow or localised carrier.", "The remaining notes are on the crystal's structure and ground state.", "In a wide-gap oxide of Ti, V, Nb, Ta, Mo or W, the gap in r²SCAN is typically 0 to 15% below the measured edge of absorption, by our tests."], "caution": "Some of these results are doubtful; see the notes after them.", "values": {"host_band_gap_eV": 4.48, "stable_charges": [2, 0], "further_charges_may_be_stable": true, "transition_levels": [{"charges": "+2/0", "above_valence_band_eV": 3.6, "below_conduction_band_eV": 0.88}], "formation_energy_with_fermi_level_at_valence_band_top_eV": {"+2": -4.87, "+1": -1.22, "0": 2.34}, "formation_energy_with_fermi_level_in_mid_gap_eV": -0.38, "growth_for_these_energies": {"favours_the_defect": "most", "chemical_potentials_from_elements_at_0_K_eV": {"O": -3.37}, "in_equilibrium_with": ["the phases into which the crystal would decompose, in its place", "solid Ba₂ZnWO₆ from the Materials Project", "solid Sr₂ZnWO₆ from the Materials Project", "solid BaZn₁₃ from the Materials Project", "solid Sr₇W₄O₁₉ from the Materials Project", "solid Ba₂SrWO₆ from the Materials Project"]}, "opposite_growth": {"chemical_potentials_from_elements_at_0_K_eV": {"O": -1.1}, "in_equilibrium_with": ["the phases into which the crystal would decompose, in its place", "O₂ gas at 1000 K and 1 bar"], "adds_to_formation_energy_eV": 2.27}, "capture_of_a_carrier": {"charge_before": 0, "captures": "hole", "zero_phonon_line_eV": 3.55, "relaxation_energy_eV": 1.49, "mean_phonon_energy_meV": 40, "huang_rhys_factor": 37.4, "classical_barrier_to_nonradiative_capture_eV": 0.71, "emission_peak_if_radiative_eV": 2.06, "emission_width_at_300_K_eV": 0.71}}, "structure": {"cell": {"a": 5.716, "c": 27.984}, "sites": [["Ba", "3a", 0, 0, 0], ["Ba", "3a", 0, 0, 0.2499], ["Ba", "3a", 0, 0, 0.4997], ["Sr", "3a", 0, 0, 0.7498], ["Zn", "3a", 0, 0, 0.1246], ["Zn", "3a", 0, 0, 0.6251], ["W", "3a", 0, 0, 0.3756], ["W", "3a", 0, 0, 0.8739], ["O", "9b", 0.1576, 0.8424, 0.8339], ["O", "9b", 0.1599, 0.8401, 0.3362], ["O", "9b", 0.1745, 0.8255, 0.0816], ["O", "9b", 0.1748, 0.8252, 0.5806]], "relaxed_in": "r²SCAN", "starting_structure": "a calculated one from the Materials Project"}, "ground_state": {"method": "r²SCAN", "program": "our DFT code", "energy_above_hull_meV_per_atom": 6, "magnetic_order": "none"}, "notes_on_the_results": {"notes": ["Charges from +2 to 0 were calculated, in a supercell of 60 atoms whose images lie 9.9 Å apart. There, at one mean-value k-point, away from Γ, VASP relaxed nine defect structures with PBEsol, and then, with r²SCAN, the best at each charge that the defect held. A relaxation stops, often at its first step in the second functional, once it is predicted to gain under 4 meV more in the first or 8 meV in the second, and that gain is counted. One that runs out of steps may have up to 50 meV left. The size correction (after Kumagai and Oba) uses a static permittivity of 34 to 36 by axis. Of three sites it is on the one that is lowest at a charge of +2, by 0.08 and 0.15 eV in PBEsol. Its other charges were started only there, and on another site its levels may differ. Of the four sites that O has, only three were calculated.", "Aligned by the mean electrostatic potential, HSE06's valence-band top lies 0.83 eV below r²SCAN's, and its conduction-band bottom 0.35 eV above r²SCAN's, whose gap is 3.31 eV with the supercell's settings. These values leave out spin–orbit coupling, which narrows the ground state's gap by 0.09 eV. Unless it is said below, a deep level stays put while those edges move, so its depth changes by that edge's shift.", "The level (+2/0) takes more than one electron at once, but there the charge +1 lies 0.05 eV higher, so near that a negative U isn't shown.", "At a charge of +2, its nearest W (at first 1.92 Å away) moves about 0.2 Å outwards, and its nearest Zn (at first 2.10 Å away) moves about 0.15 Å outwards. At a charge of 0, its nearest W (at first 1.92 Å away) moves by under 0.05 Å on average, and its nearest Zn (at first 2.10 Å away) moves about 0.8 Å inwards.", "These energies put the crystal 6 meV per atom above its competing phases of other formulas, which is within the functional's error, so it is taken as level with them, which narrows the chemical potentials' range or fixes them.", "At a charge of 0 the defect can capture a hole from the valence-band top, which frees 3.55 eV. The atoms then move, by 7.1 amu^½ Å in mass-weighted distance, and give 1.49 eV to phonons, so the emission peaks at 2.06 eV. Of that relaxation, 0.39 eV is the correction for the cell's size, mostly for the ions' polarisation beyond it. The motion and its forces are only those within the cell. By the forces that set off that motion, the phonons' mean energy is 40 meV, and so the Huang–Rhys factor is 37. That makes the band 0.57 eV wide at half its height in the cold, and 0.71 eV at 300 K. The two states' parabolas cross 0.71 eV up, which is the classical barrier to capture without light. Any error in HSE06's gap passes into these energies. This capture is at the level (+1/0), 3.55 eV above the valence-band top and 0.93 eV below the conduction-band bottom. That isn't among the levels above, since the state at a charge of +1 misses being stable by 0.05 eV where it comes nearest. In that state, with one unpaired electron and 36% of the atoms' spin on one W, its nearest W (at first 1.92 Å away) moves about 0.1 Å outwards, and its nearest Zn (at first 2.10 Å away) moves by under 0.05 Å on average. Stiff modes rule the phonons' mean energy, so the Huang–Rhys factor is a lower bound. The hole is taken from its band's edge, though by this method it first traps itself in this crystal, by 0.55 eV, which would lower the zero-phonon line by as much. In our tests in GaN, this method's emission peaks were 0.15 to 0.9 eV too low.", "No run was made at a negative charge, since the search stops where PBEsol shows no level of the defect's own for more electrons, so such a state isn't ruled out.", "O₂ is taken as no richer than at 1000 K and 1 bar, and all else is at 0 K. With the Fermi level less than 2.43 eV above the valence-band top its energy is below zero, so it would form until it had pushed the Fermi level back."]}, "run_times": {"this_property": ["Our DFT code, r²SCAN single point (20 atoms, 32 k-points): 15 s on 4 vCPUs (Intel Xeon).", "Our DFT code, HSE06 single point with band energies (20 atoms, 25 k-points, bands at 3 k-points): 63 s on 16 vCPUs (AMD EPYC).", "Our DFT code, r²SCAN single point with band energies (20 atoms, 108 k-points, bands at 4 k-points): 24 s on 4 vCPUs (Intel Xeon).", "Our DFT code, r²SCAN DFPT Γ-point phonons, permittivity and Born charges with their ground state (20 atoms, 32 k-points, further k-points of its own for the field's response): 41 s on 16 vCPUs (AMD EPYC).", "pydefect, finite-size charge corrections, 10 runs: 2 s each on 4 vCPUs (AMD EPYC), summing to 20 s.", "Its runs, timed or not, include those on the perfect crystal, and any on an element, but not those behind its hull of competing phases."]}}